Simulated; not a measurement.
{"formula": "FeZn13", "space_group": "C2/m", "property": "surface energy and work function", "of": {"face": "(0 0 1)", "termination": "half a plane of Zn, with Zn at 0.27 Å and 2 Zn at 0.99 Å beneath it as cut"}, "method": {"name": "r²SCAN on a slab", "program": "dft", "known_error": "In our r²SCAN tests on four faces of Fe and Ni, work functions were 0.25 to 1.0 eV too low, and Fe's mean surface energy matched measurement; other magnets' are untested."}, "notes": ["The slab was started in the crystal's magnetic order, and no other was tried at the face.", "The surface stress is rough: in our test on one face of a metal, it went from 0.8 to 1.9 N/m with the mesh and the thickness.", "The moments are sizes, for each element's outermost atoms, however deep those lie. Each is within a sphere whose radius is about 0.4 of its atom's shortest bond, so a change in that bond at the face changes the value by that alone.", "The cut leaves half of one plane on each side, and a face that ends in a whole plane can have very different values.", "The cut breaks 54.9 Zn–Zn (2.52 to 3.17 Å) and 2.5 Fe–Zn (2.51 Å) bonds per nm², for the two new faces together.", "The slab is bare and stoichiometric. A learned potential (PET-OMat) chose its cut and starting positions, from which r²SCAN relaxed it. A reconstruction may have been missed, and no other thickness was tried.", "The remaining notes are on the crystal's structure and ground state.", "r²SCAN can give a metal moments that are too large, or that the real one lacks, and can choose the wrong order."], "caution": "The crystal's structure or ground state is in some doubt; see the notes after the results.", "structure": {"cell": {"a": 10.487, "b": 7.648, "c": 5.013, "beta": 100.86}, "sites": [["Fe", "2a", 0, 0, 0], ["Zn", "2c", 0, 0, 0.5], ["Zn", "4i", 0.2289, 0, 0.8845], ["Zn", "4i", 0.3841, 0, 0.5555], ["Zn", "8j", 0.0754, 0.2854, 0.8059], ["Zn", "8j", 0.1753, 0.184, 0.2992]], "relaxed_in": "r²SCAN", "starting_structure": "a measured one from the Crystallography Open Database", "slab": {"atoms": 84, "thickness_A": 14.8, "surface_cell": {"a": 6.49, "b": 12.61, "gamma": 101.5}}}, "values": {"surface_energy_J_per_m2": 1.13, "work_function_eV": 4.09, "tensile_surface_stress_averaged_over_directions_N_per_m": 0.8, "outer_atoms_move_out_from_slab_middle_A": {"Zn": 0.02}, "moment_within_spheres_of_topmost_atoms_μB": {"Fe": 2.48}, "their_moment_within_spheres_in_the_crystal_μB": {"Fe": 1.97}}, "ground_state": {"method": "r²SCAN", "program": "dft", "energy_above_hull_meV_per_atom": 0, "magnetic_order": "ferromagnetic"}, "notes_on_the_results": {"notes": ["Another cut of this face gives 1.15 J/m², as the mean of its two sides.", "Another cut of this face gives 1.05 J/m², as the mean of its two sides.", "The remaining notes are on the crystal's structure and ground state.", "Learned potentials relaxed some other structures of this formula and put them higher, and DFT didn't calculate them, so one may still be lower."]}, "run_times": {"this_property": ["The learned potential PET-OMat, first guess at the structure, which DFT may not use (14 atoms): 7 s on 4 vCPUs (AMD EPYC).", "The learned potential PET-OMat, screening and relaxations of candidate slabs, 3 runs (at most 96 atoms): from 74 s (1 face) to 8.6 min (15 faces) on 16 vCPUs, summing to 12 min.", "r²SCAN relaxation in a fixed cell, 5 runs (spin-polarised, cell with vacuum): from 78 s (28 atoms, 40 k-points, 6 steps) to 13 min (84 atoms, 18 k-points, 6 steps) on 16 vCPUs (AMD EPYC), summing to 26 min.", "r²SCAN single point, 9 runs (spin-polarised): from 65 s (14 atoms, 1,134 k-points) to 14 min (84 atoms, 45 k-points, cell with vacuum) on 16 vCPUs (AMD EPYC), summing to 43 min.", "Together these used 22 vCPU-hours.", "These runs were for 5 cuts of its faces together."]}}